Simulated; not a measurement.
{"formula": "InIBr", "space_group": "C2", "property": "orbital make-up of the electronic states", "method": {"name": "r²SCAN+rVV10, with Löwdin's projections of the states", "program": "our DFT code", "known_error": "In our tests on 61 crystals, our DFT code and VASP agreed within 0.05 eV on a centre and 1 point on a share nine times in ten, but another choice of orbitals often changes a share by 10 to 60% of itself, and typically moves a centre by 0.1 eV, or by 0.3 for an early metal's d and 0.7 for a metal's p."}, "notes": ["Our DFT code projects the states on free atoms' orbitals, made orthogonal by Löwdin's method, and our own script averages over energy, so counts and shares are approximate.", "A shell's centre is the mean energy of the middle 80% of its filled states, over all its element's atoms, and its marks are the means around their 10% and 90% points. Its count includes its share of the bonds, so a formally empty shell has one too.", "Energies are from the valence-band top, and states are counted down to −17 eV. A shell may have gaps between its marks, so its centre is a mean and needn't be a level. Weight in a distant band can pull a mark far out, and the centre too.", "The shares of the highest filled and the lowest empty state are means over any states that are degenerate with them. Those within 0.3 eV can differ, since a flatter band nearby can outweigh that state.", "The rest of the states lies in shells that aren't named, such as most elements' outer s, or in no orbital, as between the atoms.", "These states are calculated without spin–orbit coupling, which would split Br 4p, I 5p and In 5p.", "The remaining notes are on the crystal's structure and ground state.", "The gap of a halide in r²SCAN+rVV10 is typically 25 to 35% too narrow, by our tests."], "values": {"filled_shells": {"In 5s": {"electrons_per_atom": 1.5, "centre_eV": -3.73, "lower_mark_eV": -8.0, "upper_mark_eV": -0.6}, "In 5p": {"electrons_per_atom": 1.2, "centre_eV": null, "lower_mark_eV": null, "upper_mark_eV": -1.9}, "I 5p": {"electrons_per_atom": 5.2, "centre_eV": -1.95, "lower_mark_eV": -4.0, "upper_mark_eV": -1.0}, "Br 4p": {"electrons_per_atom": 5.3, "centre_eV": -2.57, "lower_mark_eV": -4.5, "upper_mark_eV": -1.3}}, "shares_within_0.3_eV_of_the_valence_band_top_percent": {"In 5s": 48, "I 5p": 29, "Br 4p": 20, "In 5p": 2, "the rest": 1}, "shares_within_0.3_eV_of_the_conduction_band_bottom_percent": {"In 5s": 41, "I 5p": 25, "Br 4p": 16, "In 5p": 10, "the rest": 8}, "shares_of_the_highest_filled_state_percent": {"In 5s": 50, "I 5p": 27, "Br 4p": 21, "the rest": 1}, "shares_of_the_lowest_empty_state_percent": {"In 5s": 41, "I 5p": 21, "Br 4p": 16, "In 5p": 15, "the rest": 7}}, "structure": {"cell": {"a": 10.109, "b": 8.607, "c": 7.113, "beta": 129.55}, "sites": [["In", "2a", 0, 0, 0], ["In", "2a", 0, 0.494, 0], ["I", "4c", 0.1855, 0.3218, 0.4153], ["Br", "4c", 0.1878, 0.6728, 0.9735]], "relaxed_in": "r²SCAN+rVV10", "starting_structure": "a calculated one from the Alexandria database"}, "ground_state": {"method": "r²SCAN+rVV10", "program": "our DFT code", "energy_above_hull_meV_per_atom": 41, "magnetic_order": "none"}, "notes_on_the_results": {"notes": ["Part of In 5p lies far down, among the s bands, which pull its lower mark down to −14.1 eV, and can pull its centre too, which comes out at −5.27 eV, so neither is given as a value."]}, "run_times": {"this_property": ["Our DFT code, r²SCAN+rVV10 single point with density of states (6 atoms, 5×5×5 k-mesh, 10×10×10 k-mesh for the density of states): 41 s on 16 vCPUs (Intel Xeon)."]}}